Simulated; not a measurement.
{"formula": "Ba2IrAu", "space_group": "P2_1/m", "property": "relaxed structure and formation energy", "method": {"name": "r²SCAN", "program": "our DFT code", "known_error": "On alloys and other crystals with few anions or none in our tests, it missed measured formation enthalpies by 0.05 eV per atom and volumes by 1.5% on average. Its competing phases and elements may have used one too. Put on one zero, their energies agreed within 0.13 meV per atom in nine of ten, but about one magnetic run in fifty ended in another state."}, "notes": ["A learned potential took the relaxation's first steps, and DFT finished it. No distortion of lower symmetry was looked for, except any that an order of spins or orbitals brings, so the crystal may be unstable against one.", "The values with spin–orbit coupling rest on a further run, with no atom moved. All the others leave it out. In our tests on six compounds, our DFT code and VASP differed by 0.01 eV per atom on average in the coupling's effect on the formation energy.", "The hull is built from a list of measured and predicted phases of these elements, in the same method. Most of those were relaxed by a learned potential and then loosely by DFT, which in a few left the potential's cell as it was.", "In our tests the cohesive energies of 22 transition metals missed by 0.4 eV per atom on average, and a compound carries its elements' errors in proportion.", "The states at the Fermi level are averaged over about 0.1 eV.", "A label such as Ba1 counts that element's sites, in the structure's order.", "The formation energy is relative to bcc Ba, fcc Ir and fcc Au.", "Our list of phases has no other structure of this formula, so none was compared."], "structure": {"cell": {"a": 6.341, "b": 4.643, "c": 8.856, "beta": 92.25}, "sites": [["Ba", "2e", 0.1173, 0.25, 0.1738], ["Ba", "2e", 0.3831, 0.25, 0.6849], ["Ir", "2e", 0.5556, 0.25, 0.0178], ["Au", "2e", 0.8741, 0.25, 0.5424]], "relaxed_in": "r²SCAN", "before_relaxation": {"source": "a calculated one from the Open Quantum Materials Database", "space_group": "P2_1/m", "cell": {"a": 6.428, "b": 4.651, "c": 8.907, "beta": 91.72}, "sites": [["Ba", "2e", 0.1224, 0.25, 0.1741], ["Ba", "2e", 0.3771, 0.25, 0.6849], ["Ir", "2e", 0.5581, 0.25, 0.017], ["Au", "2e", 0.8687, 0.25, 0.5415]]}}, "values": {"formation_energy_eV_per_atom": -0.517, "energy_above_hull_meV_per_atom": 37, "cohesive_energy_eV_per_atom": 4.17, "band_gap_eV": 0.0, "states_at_fermi_level_per_eV_per_atom": 0.72, "unenhanced_sommerfeld_coefficient_mJ_per_K2_per_mol_of_atoms": 1.69, "density_g_per_cm3": 8.46, "volume_Å3_per_atom": 32.56, "magnetic_order": "none", "formation_energy_with_spin_orbit_eV_per_atom": -0.506, "band_gap_with_spin_orbit_eV": 0.0, "states_at_fermi_level_with_spin_orbit_per_eV_per_atom": 0.73, "dimensions_of_bonding": 3, "is_polar": false, "nearest_neighbours_Å": {"Ir–Ir": 2.44, "Au–Au": 2.93, "Ba–Ir": 3.1}, "neighbours": {"Ba1": "4 Ir (1 at 3.15, 2 at 3.58 and 1 at 3.77 Å), 3 Au (2 at 3.42 and 1 at 3.67 Å) and 6 Ba (2 at 4.08, 2 at 4.09 and 2 at 4.16 Å)", "Ba2": "3 Ir (1 at 3.10 and 2 at 3.52 Å), 4 Au (1 at 3.40, 1 at 3.42 and 2 at 3.44 Å) and 4 Ba (2 at 4.08 and 2 at 4.16 Å)", "Ir": "2 Ir at 2.44 Å (144° apart) and 7 Ba at 3.10 to 3.77 Å", "Au": "2 Au at 2.93 Å (105° apart) and 7 Ba at 3.40 to 3.67 Å"}, "lowest_mixture_of_other_formulas": [{"formula": "BaAu", "space_group": "Pnma", "share_of_atoms": 0.5, "formation_energy_eV_per_atom": -0.789, "structure_is_from": "the Materials Project"}, {"formula": "Ba8Ir7", "space_group": "P-6m2", "share_of_atoms": 0.417, "formation_energy_eV_per_atom": -0.312, "structure_is_from": "our own calculations"}, {"formula": "BaIr2", "space_group": "P4_332", "share_of_atoms": 0.083, "formation_energy_eV_per_atom": -0.362, "structure_is_by_analogy": true}], "energy_above_that_mixture_meV_per_atom": 37}, "notes_on_the_results": {"notes": ["The relaxed crystal is itself among the listed phases, one from OQMD.", "No lower state came from starting with parallel or opposed spins."]}, "run_times": {"relaxation_and_ground_state": ["The learned potential PET-MAD, first guess at the structure, which DFT may not use (8 atoms): 10 s on 4 vCPUs (Intel Xeon).", "Our DFT code, r²SCAN single point, 8 runs (8 atoms): from 14 s (120 k-points, light settings) to 43 s (120 k-points, spin-polarised, light settings) on 4 vCPUs (AMD EPYC), summing to 2.9 min.", "Our DFT code, r²SCAN single point, 5 runs: from 11 s (8 atoms, 336 k-points) to 29 s (16 atoms, 60 k-points, spin-polarised, light settings) on 16 vCPUs (AMD EPYC), summing to 87 s.", "Our DFT code, r²SCAN relaxation (8 atoms, 144 k-points, 6 steps): 18 s on 16 vCPUs (AMD EPYC).", "Our DFT code, r²SCAN single point with band energies (8 atoms, 180 k-points, bands at 250 k-points): 18 s on 16 vCPUs (AMD EPYC).", "Our DFT code, r²SCAN single point with density of states (8 atoms, 80 k-points, 640-point k-mesh for the density of states): 9 s on 16 vCPUs (AMD EPYC).", "Our DFT code, r²SCAN+SOC single point with density of states (8 atoms, 80 k-points, 640-point k-mesh for the density of states): 38 s on 16 vCPUs (AMD EPYC).", "Together these used 58 vCPU-minutes."]}}